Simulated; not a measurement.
{"formula": "CaSe", "space_group": "Fm-3m", "property": "the cohesive energy", "method": {"name": "diffusion Monte Carlo on cohesion, starting from the crystal as relaxed in r²SCAN+rVV10", "program": "QMCPACK 4.4.0; Quantum ESPRESSO 7.5", "as_run": ["QMCPACK calculated the energy by diffusion Monte Carlo, with the nodes of LDA's orbitals, for the structure that r²SCAN+rVV10 relaxed, and moved no atom."], "by_quantity": ["cohesive energy: diffusion Monte Carlo"], "in_general": "Fixed-node diffusion Monte Carlo on LDA's orbitals with ccECP pseudopotentials, extrapolated from two supercells and two time steps, without vibrations or spin–orbit coupling. In our tests this set-up missed twelve simple crystals' measurements without zero-point energy (Goldzak et al., 2022) by 0.05 eV per atom on average and 0.12 at most. r²SCAN's average was 0.06. This set-up missed some compounds of Ti or later groups' metals by up to 0.8. Quantum ESPRESSO gives the crystal's orbitals and size corrections, and QMCPACK its energy. The free atoms are QMCPACK's on PySCF's orbitals, or PySCF's alone for H, Li, Be, Na and Mg. Our own scripts extrapolate the energies.", "caveats": ["Spin–orbit coupling, which is left out, lowers the free atoms by about 0.06 eV per atom, by measured or calculated levels, so the cohesive energy of CaSe is too high by up to about that much, here and in a functional alike.", "The error is that of the walks' statistics and of the extrapolation from two supercells to an endless crystal, with an allowance for the fixed nodes and the pseudopotentials. That allowance, 0.06 eV per atom, mostly cancels between two forms of one formula. But a run scatters by about 0.02, or about its statistical error where that is larger, and such scatter doesn't cancel."]}, "notes": ["QMCPACK calculated the energy by diffusion Monte Carlo, with the nodes of LDA's orbitals, for the structure that r²SCAN+rVV10 relaxed, and moved no atom.", "The error is that of the walks' statistics and of the extrapolation from two supercells to an endless crystal, with an allowance for the fixed nodes and the pseudopotentials. That allowance, 0.06 eV per atom, mostly cancels between two forms of one formula. But a run scatters by about 0.02, or about its statistical error where that is larger, and such scatter doesn't cancel. The statistical error is a chosen aim, which longer walks would lower."], "structure": {"cell": {"a": 5.909}, "sites": [["Ca", "4a", 0, 0, 0], ["Se", "4b", 0.5, 0.5, 0.5]], "relaxed_in": "r²SCAN+rVV10", "starting_structure": "a measured one from the Crystallography Open Database"}, "values": {"cohesive_energy_by_diffusion_Monte_Carlo_in_eV_per_atom": 4.54, "correction_by_diffusion_Monte_Carlo_to_the_cohesive_energy_in_eV_per_atom": -0.25}, "notes_on_the_results": {"notes": ["Cohesive energy by diffusion Monte Carlo: 4.54 ± 0.08 eV per atom, from free atoms with the same pseudopotentials, without zero-point motion.", "r²SCAN+rVV10 itself gives 4.79 eV per atom, so the correction by diffusion Monte Carlo is −0.25 ± 0.08.", "The walks were in supercells of 8 and 32 atoms at a time step of 0.025 Ha⁻¹, and in the smaller at 0.05 too. Their cohesive energies were first corrected in LDA, by −0.092 and −0.014 eV per atom for their k-points, and by −0.755 and −0.189 for their size, after Kwee, Zhang and Krakauer (2008). The extrapolation to an endless crystal then changes the larger's by +0.028, and that to no time step by −0.028. The walks' statistics alone give an error of 0.022. Spin–orbit coupling, which is left out, lowers the free atoms by about 0.06 eV per atom, by measured or calculated levels, so the cohesive energy of CaSe is too high by up to about that much, here and in a functional alike."], "on_the_method": {"uncertainty_of_the_calculation": {"cohesive energy": "0.08 eV per atom"}}}, "run_times": {"this_calculation": ["Quantum ESPRESSO, LDA ground states without and with the KZK finite-size correction (2 atoms, 288 k-points, 350 Ry cutoff): 54 s on 16 vCPUs (AMD EPYC)."]}}